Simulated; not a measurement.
{"film": "amorphous Ga–Zn oxide (Ga:Zn = 2:1)", "defect": "one N in place of an O", "series": "N atoms in place of O in amorphous Ga–Zn oxide (Ga:Zn = 2:1), from site to site", "method": "Plane-wave PAW DFT in our DFT code, at the one k-point (¼, ¼, ¼) and at the film's own fixed lattice. r²SCAN found the structures, with the middle of a smooth cutoff at 330 eV in the searches and then at 540 eV. HSE06, DD-PBE0 and HISS are single points at those structures, at 510 eV. DD-PBE0 has 1/ε∞ = 0.313 of exact exchange, by the film's calculated ε∞, and HISS is a double range-separated hybrid. An even number of electrons was relaxed without spin, and then tested for a lower magnetic state in r²SCAN, but not in the hybrids. \"HSE06, relaxed\" is no single point, but has each structure converged again in HSE06. At each charge DFT relaxed starting structures about the site. Where a first round of those gave a form of the wanted sort, with an even number of electrons, a learned potential proposed more. The lowest form of that sort was taken, which needn't be the lowest in the cell. Where hops were searched, it then settled, step by step, into any lower minimum that it reaches with its charge kept, either over less than 0.2 eV or, if that minimum is no hop away, by a way no higher than its lowest hop. The film wasn't annealed about it. At −1 it's the ion N³⁻ at the chosen O's site, or within 2.5 Å of it. At 0 that N has one hole, and at +1 it's bonded to a neighbouring O, wherever the two then lie. A lone N with two holes, or one that is bonded to several O, wasn't searched. A single hole counts as trapped if two atoms have at least 0.45 of its spin in r²SCAN, by Hirshfeld's moments. r²SCAN tends to spread a hole, and to distort the film too little about it. It may find none where a hybrid would, and the hybrids' single points may bind one too weakly. That, or a missed form, would make the correlation energy U too low. A formation energy has the Fermi level at the same method's conduction edge, counts N from ½N₂ and O from ½O₂ at rest, and has Kumagai and Oba's correction for a charge's images. A level (q/q′) is the Fermi level at which those charges' lowest forms tie. Unless they say otherwise, levels are counted from the same method's conduction edge in the perfect cell, with its atoms at rest, so a positive one is in the band. The valence edge is that cell's highest filled level, and a level under it means that the holes would rather be in the band. Two charges' forms may lie at different places, and what is calculated from both then includes the energy of that move. The edges are from a 2×2×2 mesh through Γ. Electrons that spread over more than a quarter of the atoms are the band's, and give no value. Atoms' charges and spins, lengths and harmonic wavenumbers are r²SCAN's, the last with all but the defect's own atoms held. A free energy adds the ideal gases, those atoms' modes and an O₂'s spin states, less the chosen O's three modes for each O of the film that those atoms include or replace, and no other change in the film's vibrations or edges. To see whether the glass itself had relaxed, each of r²SCAN's forms was undone and relaxed, which can miss a gain. A form one hop away wasn't, and may include one. It's the end of a hop that was recorded, and others may end lower. In, Ga and Zn count as bonded to O, F or N within 2.65, 2.35 and 2.5 Å, and to Cl within 0.35 more. Two anions are bonded within 2.1 Å, or 2.3 with Cl. A metal's count of O leaves out an added O₂. Its bond to O is broken or made if it passes that length by 0.15 Å on both sides. Coordinates are in Å from the middle of the defect's anions, or from the O that has most of a lone hole, as are a form's distances to the chosen site and to other forms. The film's change leaves out any atom that is added or taken out, with its bonds.", "film's_making": "The film is modelled by 8 cubic, periodic and stoichiometric cells of 168 atoms, with no surface and no hydrogen of their own. A learned potential cooled each from a melt, at 10 K/ps from 1,900 to 700 K, at no pressure. r²SCAN relaxed the cells to zero pressure, though a cube keeps a shear stress of about 1 GPa, and aged them: it put a vacancy (neutral, and +2) or a proton at each O, or a hydride beside each metal atom, relaxed, undid that and relaxed again, and kept any form that was over 0.04 eV lower with no O–O or metal–metal bond. A wider search can still find lower ones. A sputtered or ALD film isn't made so, and its structure may differ.", "known_errors": "At 30 sites of ten such defects in three compositions, r²SCAN's search was repeated with up to twice the starts and other random shakes. Of their 55 forms, 51 kept their energy within 0.05 eV. The other four differed by 0.3 to 0.5 eV (20 to 35% of r²SCAN's mean gap), two each way, so a search can miss a lower form. In cells four times as large, relaxed again in r²SCAN at the lower cutoff and with no new search, 55 formation energies moved by 0.13 eV, and 39 levels by 0.12 (root mean squares; both about 9% of that gap). Those of charged added O, of two holes and of two trapped electrons moved by up to 0.5. At the same structures, 16 r²SCAN levels differed in VASP by 0.04 eV, and 47 formation energies by 0.08 (root mean squares; 3 and 6% of that gap). From each method's conduction edge, 27 two-electron levels of added O, and of N, F or Cl in an O's place, lay on average 0.60 eV higher in r²SCAN than in the RPA with G₀W₀'s edge, and 0.42 higher in HSE06 (20 and 14% of G₀W₀'s gap). DD-PBE0's and HISS's differed from the RPA's by 2 and 4% of it (root mean squares).", "lab_check": "No energy or level of this defect in an amorphous film was compared with a measurement, so those and their trends with composition are unchecked. In crystals, the enthalpies of making Zn₃N₂, GaN and InN from their metals' oxides and N₂, with O₂ given off, were compared with measured ones, at 298 K and with r²SCAN's harmonic modes. HSE06's were 8% too low (0.39 eV for each N; a root mean square), which misses our bar of 0.2 eV, DD-PBE0's 8%, r²SCAN's 6% and HISS's 3%. HSE06's changes between metals were off by 22% of the measured changes, within our bar of 50%. In crystalline ZnO, the (0/−1) level's depth under the conduction edge was compared with a measured optical threshold. HSE06's was 45% too shallow (0.95 eV), which misses our bar of 0.3 eV, r²SCAN's 72%, DD-PBE0's 30% and HISS's 27%, though a threshold can overstate a level's depth. There HSE06 puts most of the neutral form's hole on N, as is observed. The level's change between oxides is unchecked. HSE06's gap of amorphous InGaZnO₄ is 21% under measured ones, and DD-PBE0's and HISS's are 8 to 9% over.", "cell": {"atoms": "Ga48 Zn24 O96", "side_Å": 12.9, "film's_density_g/cm³": 5.08}, "site": "cell 7, site 112 (Ga2Zn), an O that was chosen at random, apart from its cell's others", "that_O_in_the_perfect_film": {"its_metals_(and_how_many_O_each_has)": "Ga at 1.84 Å (5 O), Ga at 1.88 Å (4 O), Zn at 1.96 Å (4 O)", "Bader_charge_e": -1.32, "electron's_potential_energy_over_the_mean_at_O_eV": 0.31, "atoms_within_3.5_Å_of_it_xyz": "O 0.00 0.00 0.00; Ga 1.28 -1.32 -0.12; Ga -1.77 -0.62 0.10; Zn -0.47 1.13 -1.53; O -2.34 0.66 -1.13; O 0.48 -1.98 -1.85; O 0.39 -2.54 1.06; O 2.36 -0.65 1.38; Ga 1.62 0.75 2.27; O -2.26 -0.61 1.82; O -0.45 2.93 -0.93; O 1.12 2.40 1.69; O 0.47 0.71 -3.14; O -2.31 -2.21 -0.70; O 2.93 -1.25 -1.02; Ga 1.04 3.20 0.06"}, "cell's_gap_eV": {"r²SCAN": 1.65, "HSE06": 2.89, "DD-PBE0": 4.23, "HISS": 3.79, "HSE06, relaxed": 2.83}, "calculated_static_permittivity_in_the_correction": 10.4, "charges": [{"charge": "+1", "starting_structures": "33, of which 1 shared their charge with a band, or had no bond to hold it", "it_is": "N bonded to an O", "bonds": ["O–N at 1.488 Å"], "its_anions": [{"atom": "O", "its_metals_(and_how_many_O_each_has)": "Ga at 1.91 Å (4 O), Ga at 2.08 Å (5 O)", "Bader_charge_e": -0.93}, {"atom": "N", "its_metals_(and_how_many_O_each_has)": "Ga at 1.87 Å (3 O), Ga at 1.98 Å (3 O), Zn at 2.00 Å (3 O)", "Bader_charge_e": -0.92}], "from_the_chosen_site_Å": 0.86, "film's_change": {"furthest_move": "O by 1.77 Å", "move_over_0.5_Å": "3 O and 1 Ga", "bonds_broken": "1 Ga–O", "bonds_made": "1 Ga–O and 1 Zn–O"}, "atoms_within_3.5_Å_xyz": "O 0.27 0.02 0.69; N -0.27 -0.02 -0.69; Ga 0.78 -1.48 -1.17; Ga -2.21 -0.42 -0.68; Ga 0.63 1.37 1.99; Ga 0.11 -1.67 1.90; Zn -0.65 1.34 -2.11; O 0.23 -2.58 0.20; O -2.77 -0.19 0.99; O 0.08 -0.08 3.05; O 0.48 2.96 1.14; O 2.54 -1.22 -1.59; O -2.59 0.86 -1.96; O 0.03 -1.94 -2.80", "its_own_atoms'_wavenumbers_cm⁻¹": [902, 718, 570, 467, 406, 196], "formation_energy_eV": {"r²SCAN": 6.17, "HSE06": 6.37, "DD-PBE0": 6.97, "HISS": 6.92, "HSE06, relaxed": 6.43}, "of_which_the_images'_correction_in_r²SCAN_eV": 0.12, "to_add_for_a_free_energy_eV": {"against": "1 bar of N₂ and 0.2 bar of O₂"}}, {"charge": "0", "starting_structures": "8, of which 1 shared their charge with a band, or had no bond to hold it and 5 spread the hole over many atoms", "its_anions": [{"atom": "N", "its_metals_(and_how_many_O_each_has)": "Ga at 1.86 Å (4 O), Ga at 1.91 Å (3 O), Zn at 1.92 Å (3 O)", "Bader_charge_e": -1.2, "spin": 0.75}], "atoms_with_at_least_0.1_of_the_hole's_spin": [{"atom": "N", "its_metals_(and_how_many_O_each_has)": "Ga at 1.86 Å (4 O), Ga at 1.91 Å (3 O), Zn at 1.92 Å (3 O)", "Bader_charge_e": -1.2, "spin": 0.75, "is_the_defect's_own_atom": true}], "from_the_chosen_site_Å": 0.28, "film's_change": {"furthest_move": "O by 0.45 Å", "bonds_broken": "1 Ga–O", "bonds_made": "1 Ga–O"}, "atoms_within_3.5_Å_xyz": "N 0.00 0.00 0.00; Ga 1.33 -1.29 0.19; Ga -1.83 -0.50 0.28; Zn -0.51 1.27 -1.35; O 0.54 -1.93 -1.62; O -2.40 0.78 -0.95; O 2.01 -0.67 1.93; O 0.49 -2.60 1.26; O -2.29 -0.39 2.01; O 0.36 0.79 -3.01; O -0.49 3.05 -0.70; O -2.37 -2.12 -0.47; Ga 1.51 0.89 2.70; O 3.00 -1.24 -0.62; O 1.06 2.47 1.94; Ga 0.98 -0.91 -3.09; Ga 1.01 3.25 0.31", "formation_energy_eV": {"r²SCAN": 4.74, "HSE06": 4.83, "DD-PBE0": 4.83, "HISS": 4.89, "HSE06, relaxed": 4.86}}, {"charge": "−1", "starting_structures": "34", "it_is": "a nitride ion", "its_anions": [{"atom": "N", "its_metals_(and_how_many_O_each_has)": "Ga at 1.88 Å (4 O), Ga at 1.91 Å (3 O), Ga at 1.92 Å (3 O), Zn at 1.98 Å (3 O)", "Bader_charge_e": -1.64}], "from_the_chosen_site_Å": 0.18, "film's_change": {"furthest_move": "Ga by 0.81 Å", "move_over_0.5_Å": "1 Ga and 1 O", "bonds_broken": "1 Ga–O", "bonds_made": "1 Ga–O and 1 Zn–O"}, "atoms_within_3.5_Å_xyz": "N 0.00 0.00 0.00; Ga 1.16 -1.44 -0.33; Ga 0.94 0.57 1.57; Ga -1.82 -0.62 -0.03; Zn -0.41 1.09 -1.60; O -2.36 0.59 -1.34; O 2.32 -0.65 1.40; O 0.41 -2.67 0.92; O 0.39 -2.04 -2.04; O -2.40 -0.63 1.67; O 1.11 2.37 1.53; O -0.50 2.94 -1.10; O 0.29 -0.29 3.22; O 2.85 -1.29 -1.10; O -2.37 -2.24 -0.83; Ga 0.98 3.23 -0.08; O 0.46 0.70 -3.29; Ga 0.44 -2.13 2.73", "its_own_atoms'_wavenumbers_cm⁻¹": [751, 620, 528], "formation_energy_eV": {"r²SCAN": 3.36, "HSE06": 3.09, "DD-PBE0": 2.58, "HISS": 2.89, "HSE06, relaxed": 3.09}, "of_which_the_images'_correction_in_r²SCAN_eV": 0.12, "to_add_for_a_free_energy_eV": {"against": "1 bar of N₂ and 0.2 bar of O₂", "100 °C": -0.05}}], "between_the_charges'_forms_in_r²SCAN_Å": {"+1 and 0": 1.1, "+1 and −1": 0.7, "0 and −1": 0.4}, "levels_from_the_conduction_edge_eV": {"(+1/−1)": {"r²SCAN": -1.4, "HSE06": -1.64, "DD-PBE0": -2.19, "HISS": -2.01, "HSE06, relaxed": -1.67}, "(+1/0)": {"r²SCAN": -1.43, "HSE06": -1.53, "DD-PBE0": -2.14, "HISS": -2.03, "HSE06, relaxed": -1.56}, "(0/−1)": {"r²SCAN": -1.38, "HSE06": -1.74, "DD-PBE0": -2.25, "HISS": -1.99, "HSE06, relaxed": -1.78}}, "those_levels_over_the_valence_edge_eV": {"(+1/−1)": {"r²SCAN": 0.25, "HSE06": 1.26, "DD-PBE0": 2.04, "HISS": 1.78, "HSE06, relaxed": 1.16}, "(+1/0)": {"r²SCAN": 0.22, "HSE06": 1.36, "DD-PBE0": 2.1, "HISS": 1.77, "HSE06, relaxed": 1.27}, "(0/−1)": {"r²SCAN": 0.28, "HSE06": 1.15, "DD-PBE0": 1.98, "HISS": 1.8, "HSE06, relaxed": 1.05}}, "correlation_energy_U,_the_second_electron's_level_less_the_first's_eV": {"r²SCAN": 0.05, "HSE06": -0.21, "DD-PBE0": -0.11, "HISS": 0.03, "HSE06, relaxed": -0.21}, "stablest_of_these_charges_at_the_conduction_edge,_before_any_hop": {"r²SCAN": "−1", "HSE06": "−1", "DD-PBE0": "−1", "HISS": "−1", "HSE06, relaxed": "−1"}, "those_methods_agree_on_it": true, "formation_energy_of_this_site's_bare_vacancy,_before_any_settling_elsewhere,_by_charge_eV": {"+2": {"r²SCAN": 4.59, "HSE06": 4.98, "DD-PBE0": 6.18, "HISS": 6.05, "HSE06, relaxed": 5.09}, "0": {"r²SCAN": 4.0, "HSE06": 3.81, "DD-PBE0": 3.89, "HISS": 4.11, "HSE06, relaxed": 3.83}}, "energy_of_filling_it_from_½N₂,_with_electrons_at_the_conduction_edge_eV": {"from charge 0 to −1": {"r²SCAN": -0.63, "HSE06": -0.72, "DD-PBE0": -1.31, "HISS": -1.22, "HSE06, relaxed": -0.75}, "from charge +2 to −1": {"r²SCAN": -1.23, "HSE06": -1.89, "DD-PBE0": -3.6, "HISS": -3.16, "HSE06, relaxed": -2.0}}, "note_on_the_runs": "A run of rough relaxations has up to four, with the time of all and the steps of the longest.", "run_times": ["rough r²SCAN relaxations of a search, in our DFT code, 42 runs (168 atoms): 70 to 2,652 s each on 4 vCPUs (AMD EPYC, Intel Xeon).", "relaxations with a learned potential, and not DFT, 2 runs (168 atoms): 7 s each on one shared H100.", "r²SCAN relaxation and single point, in our DFT code, 4 runs (168 atoms): 253 to 354 s each on 8 vCPUs (AMD EPYC, Intel Xeon).", "single points in HSE06, DD-PBE0, HISS, with the search for lower states, in our DFT code, 3 runs (168 atoms): 38 to 87 s each on one H100.", "HSE06 relaxation and single point, in our DFT code, 3 runs (168 atoms): 21 to 47 s each on one H100.", "r²SCAN force constants by finite differences, in our DFT code, 3 runs (168 atoms): 420 to 466 s each on 8 vCPUs (AMD EPYC, Intel Xeon).", "the molecule N₂ in each method, with its modes, in our DFT code (2 atoms): 212 s on 8 vCPUs (Intel Xeon).", "the molecule O₂ in each method, in our DFT code (2 atoms): 43 s on one H200.", "rough r²SCAN relaxations of a search, in our DFT code (168 atoms): 8 s on one H200.", "r²SCAN relaxation and single point, in our DFT code (168 atoms): 11 s on one H200.", "single points in HSE06, DD-PBE0, HISS, with the search for lower states, in our DFT code (168 atoms): 35 s on one H200.", "HSE06 relaxation and single point, in our DFT code (168 atoms): 19 s on one H200.", "single points in r²SCAN, HSE06, DD-PBE0, HISS, with the search for lower states, in our DFT code (168 atoms): 110 s on one H200.", "single points in HSE06, with the search for lower states, in our DFT code (168 atoms): 32 s on one H200."]}